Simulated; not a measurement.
{"formula": "Ti8Sn2Sb", "space_group": "C2/m", "property": "plasma frequency and Fermi velocity", "method": {"name": "r²SCAN", "program": "The DFT code and BoltzTraP2 26.3.1", "known_error": "In our tests on 28 metals, its plasma frequencies missed the measured ones by 13% in the median and were mostly too high, most of all in the magnets Fe and FeSn, at 1.7 and 2.6 times the measured."}, "notes": ["BoltzTraP2 interpolated the bands from 767 irreducible k-points. The sums over the Fermi surface are at 300 K, without spin–orbit coupling. The plasma frequency is Drude's, unscreened. All electrons are taken to have one mean free path λ, which isn't calculated. Correlations that make electrons heavier are left out.", "These are the figures of the magnetic order that is given, and can change much with that order.", "The remaining notes are on the crystal's structure and ground state.", "r²SCAN can give a metal moments that are too large, or that the real one lacks, and can choose the wrong order."], "structure": {"cell": {"a": 16.027, "b": 4.758, "c": 5.295, "beta": 94.31}, "sites": [["Ti", "4i", 0.0888, 0, 0.5352], ["Ti", "4i", 0.1731, 0, 0.1029], ["Ti", "4i", 0.2664, 0, 0.6664], ["Ti", "4i", 0.4542, 0, 0.7289], ["Sn", "4i", 0.3507, 0, 0.2088], ["Sb", "2a", 0, 0, 0]], "relaxed_in": "r²SCAN", "starting_structure": "a calculated one from the Alexandria database"}, "values": {"plasma_frequency_eV": 1.28, "rms_fermi_velocity_1e5_m_per_s": 1.49, "resistivity_times_mean_free_path_1e-16_ohm_m2": 50.3, "lowest_plasma_frequency_eV": 0.99, "highest_plasma_frequency_eV": 1.68, "resistivity_times_mean_free_path_along_best_axis_1e-16_ohm_m2": 32.3, "resistivity_times_mean_free_path_along_worst_axis_1e-16_ohm_m2": 76.4}, "ground_state": {"method": "r²SCAN", "program": "dft", "energy_above_hull_meV_per_atom": 47, "magnetic_order": "antiferromagnetic"}, "notes_on_the_results": {"notes": ["The plasma frequency is 1.68 eV along b, 1.04 at 35° from the normal to the ab plane and 0.99 at 17° from [10−1], with a root mean square of 1.28. On their own k-mesh, these sums have 0.51 states per eV and atom at the Fermi level.", "The resistivity times λ is 32.3 × 10⁻¹⁶ Ω m² along b, 63.9 at 6° from c and 76.4 at 6° from the normal to the bc plane, with a harmonic mean of 50.3."]}, "run_times": {"this_property": ["r²SCAN single point with band energies, 5 runs (11 atoms, 450 k-points, spin-polarised): from 49 s (bands at 112 k-points) to 2.4 min (bands at 767 k-points) on 16 vCPUs (AMD EPYC), summing to 8.1 min.", "BoltzTraP2, band interpolation and Boltzmann transport, 3 runs (11 atoms, 12 bands): from 5 s (262 irreducible k-points) to 9 s (767 irreducible k-points) on 4 vCPUs (AMD EPYC), summing to 20 s.", "Together these used 2.2 vCPU-hours."]}}